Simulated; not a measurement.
{"material": "Au(111) on N-ended Ta₂N(−12−11) (ε-Fe₂N structure)", "family": "metal films on conducting carbides and nitrides", "design": {"metal": "Au(111)", "substrate": "Ta2N(-12-11):N"}, "interface": "Au(111) on N-ended Ta₂N(−12−11) (ε-Fe₂N structure)", "metal_structure": "fcc", "model": "A clean film on a clean face, at 0 K. It is strained to a common cell with at least six of its atoms to a layer, and never to a smaller one or a multiple of that, even where the two lattices match, so it usually meets the face at many different sites. The work of adhesion is the work to part them, or twice the metal's surface energy if that is less. The contact angle follows from it by the Young–Dupré equation.", "method": "r²SCAN+rVV10 with PAW at 450 eV, in the DFT code. The learned potential PET-MAD searched for the face's reconstruction and the film's placing, and DFT relaxed the lowest that it found, with the ceramic's lower half held and the film's outer layers rigid. There is no dipole correction. Each material's crystal and surface energy, and an insulator's band edges, were calculated once beforehand, and aren't among this design's timed runs.", "check_against_measurements": {"summary": "The work of adhesion was compared with published wetting, mostly read at second hand (Samsonov 1980, Xiao 1996, Nicholas 1998, Frage 2002, and others). Nearly all is of liquid drops, whose works were divided by 0.78, the median ratio of the liquids' measured tensions to the calculated surface energies. Only six pairs on these crystals were scored, too few for a verdict. Changes between Ag, Cu, Co and Ni on TiN were 0.89 J/m² off, against 1.68 for predicting none. The one change of substrate was 2.7 J/m² off, against a single doubtful angle for Co on ZrN, so the least change is supported only for a change of metal. On TiN and TiC, Ag, Cu, Co and Sn came out 0.5 to 1.2 J/m² too high. Pairs that reacted in the laboratory or were disputed were left out, though some are allowed here, such as Co on TiC. The angle was not scored, and the height is unchecked. Those six are all on the rock salt structure. Two that were found later, Cu on Mo₂C and Ag on Ti₂SnC, were missed by 0.1 and 0.2 J/m². The second was calculated to wet fully, so its value is just twice silver's surface energy. The other structures are unchecked, as are films of Sb, Bi and compounds.", "properties": {"work of adhesion": {"bar": "missed, with an error in a change of 1.30 J/m² where at most 0.45 was allowed, on 4 independent changes where 8 were needed", "least_change_taken_as_resolved": "1.5 J/m²"}}}, "known_limit": "The work to part is the strained film's, while the metal's surface energy is the unstrained one. The contact angle, the cap on the work of adhesion and any interface energy therefore mix the two, and may be biased where the strain changes the film's area by over 5%, as it does in this cell. The size of that bias wasn't calculated.", "warnings": ["This face's ending names its highest atoms, or an ionic crystal's highest cation, which needn't make up its whole outer plane."], "work_of_adhesion_J_per_m2": 2.43, "work_to_part_J_per_m2": 2.43, "work_to_part_before_sides_relax_J_per_m2": 2.97, "work_to_part_by_PET_MAD_J_per_m2": 1.85, "given_back_as_sides_relax_J_per_m2": {"film": 0.16, "ceramic": 0.38}, "contact_angle_degrees": 11, "metal_surface_energy_J_per_m2": 1.22, "ceramic_surface_energy_mean_of_both_faces_J_per_m2": 2.78, "first_layer_above_highest_ceramic_atom_angstrom": 1.73, "first_layer_to_nearest_ceramic_atom": {"Au–Ta": {"least_angstrom": 2.68, "mean_angstrom": 2.93, "film_atoms": 15, "film_atoms_near_the_least": 12, "near_means_within_angstrom": 0.35}, "Au–N": {"least_angstrom": 2.21, "mean_angstrom": 2.98, "film_atoms": 15, "film_atoms_near_the_least": 2, "near_means_within_angstrom": 0.35}}, "in_the_top_angstrom_of_a_cell_of_the_bare_face": "3 N and 2 Ta", "area_angstrom2": 102.1, "film_principal_strains": [-0.0043, -0.0608], "angle_as_laid_between_film_shortest_in_plane_bond_and_face_shortest_repeat_degrees": 0.0, "k_mesh": [4, 2, 1], "crystals": ["Ta₂N is indexed in P-31m, with a = 5.279 Å, c = 4.921 Å, as DFT relaxed it. It started from the Materials Project's entry mp-1079438, which PET-MAD relaxed first."], "structure_relaxed_by_PET_MAD": {"cell_angstrom": [[7.217, 0.0, 0.0], [2.849, 14.149, 0.0], [0.0, 0.0, 28.361]], "elements": ["Ta", "Ta", "Ta", "Ta", "Ta", "Ta", "N", "N", "N", "N", "Ta", "Ta", "Ta", "Ta", "Ta", "Ta", "N", "N", "Ta", "Ta", "Ta", "Ta", "Ta", "Ta", "N", "N", "N", "N", "Ta", "Ta", "Ta", "Ta", "Ta", "Ta", "N", "N", "Ta", "Ta", "Ta", "Ta", "Ta", "Ta", "N", "N", "N", "N", "Ta", "Ta", "Ta", "Ta", "Ta", "Ta", "N", "N", "Ta", "Ta", "Ta", "Ta", "Ta", "Ta", "N", "N", "N", "N", "Ta", "Ta", "Ta", "Ta", "Ta", "Ta", "N", "N", "Au", "Au", "Au", "Au", "Au", "Au", "Au", "Au", "Au", "Au", "Au", "Au", "Au", "Au", "Au", "Au", "Au", "Au", "Au", "Au", "Au", "Au", "Au", "Au", "Au", "Au", "Au", "Au", "Au", "Au", "Au", "Au", "Au", "Au", "Au", "Au", "Au", "Au", "Au", "Au", "Au", "Au", "Au", "Au", "Au", "Au", "Au", "Au", "Au", "Au", "Au", "Au", "Au", "Au", "Au", "Au", "Au", "Au", "Au", "Au"], "positions_angstrom": [[1.958, 1.602, 5.676], [3.382, 8.676, 5.676], [7.266, 3.865, 5.649], [8.69, 10.94, 5.649], [5.224, 6.359, 5.649], [6.648, 13.434, 5.649], [7.007, 1.796, 5.5], [8.431, 8.871, 5.5], [3.145, 6.513, 5.501], [4.569, 13.588, 5.501], [2.906, 4.387, 5.88], [4.33, 11.462, 5.88], [4.875, 1.981, 5.88], [6.3, 9.056, 5.88], [8.278, 6.776, 5.95], [9.702, 13.851, 5.95], [6.759, 5.533, 6.813], [8.183, 12.608, 6.813], [5.252, 4.3, 7.81], [6.677, 11.374, 7.81], [7.16, 1.908, 7.843], [8.584, 8.983, 7.843], [3.284, 6.642, 7.844], [4.708, 13.716, 7.844], [3.113, 4.486, 7.971], [4.538, 11.561, 7.971], [5.013, 2.166, 7.97], [6.437, 9.24, 7.97], [4.836, 0.018, 8.198], [6.26, 7.093, 8.198], [0.973, 4.736, 8.197], [2.398, 11.811, 8.197], [2.894, 2.368, 8.208], [4.318, 9.442, 8.208], [1.424, 1.166, 9.18], [2.849, 8.241, 9.18], [8.578, 7.021, 10.159], [10.004, 14.101, 10.157], [3.326, 4.668, 10.191], [4.732, 11.737, 10.173], [5.231, 2.328, 10.185], [6.647, 9.403, 10.188], [5.03, 0.191, 10.38], [6.456, 7.258, 10.391], [1.191, 4.903, 10.404], [2.588, 11.97, 10.367], [0.969, 2.768, 10.503], [2.344, 9.832, 10.486], [2.893, 0.393, 10.501], [4.312, 7.44, 10.489], [6.268, 5.111, 10.624], [7.658, 12.2, 10.624], [4.779, 3.884, 11.6], [6.155, 10.974, 11.591], [3.27, 2.66, 12.506], [4.65, 9.729, 12.471], [5.162, 0.35, 12.551], [6.54, 7.451, 12.561], [1.383, 4.988, 12.595], [2.797, 12.039, 12.518], [1.198, 2.851, 12.624], [2.535, 9.927, 12.606], [3.041, 0.564, 12.632], [4.423, 7.62, 12.6], [4.306, 5.539, 12.867], [5.646, 12.653, 12.832], [6.358, 3.07, 12.833], [7.7, 10.2, 12.851], [0.939, 0.757, 12.93], [2.363, 7.854, 12.874], [8.098, 6.694, 13.536], [9.51, 13.651, 13.538], [9.771, 15.818, 15.406], [14.466, 14.836, 15.413], [11.944, 13.851, 15.452], [10.262, 18.538, 15.275], [14.849, 17.65, 14.968], [12.356, 16.662, 15.401], [10.907, 21.425, 15.715], [15.528, 20.453, 15.334], [12.882, 19.495, 15.286], [11.63, 24.228, 15.485], [16.188, 23.286, 14.939], [13.591, 22.367, 15.489], [12.19, 27.092, 15.664], [16.895, 26.105, 15.154], [14.221, 25.267, 14.96], [11.394, 15.401, 17.961], [8.798, 14.476, 18.008], [13.427, 13.496, 17.937], [11.948, 18.231, 17.896], [9.348, 17.29, 17.904], [13.984, 16.358, 17.92], [12.546, 21.042, 18.012], [9.907, 20.081, 17.986], [14.54, 19.148, 17.838], [13.143, 23.896, 17.969], [10.508, 22.97, 18.001], [15.152, 22.006, 17.905], [13.706, 26.688, 17.996], [11.072, 25.772, 17.943], [15.709, 24.817, 17.663], [12.95, 15.049, 20.494], [10.355, 14.106, 20.494], [7.759, 13.162, 20.494], [13.52, 17.879, 20.494], [10.924, 16.935, 20.494], [8.329, 15.992, 20.494], [14.09, 20.709, 20.494], [11.494, 19.765, 20.494], [8.899, 18.822, 20.494], [14.66, 23.538, 20.494], [12.064, 22.595, 20.494], [9.468, 21.652, 20.494], [15.229, 26.368, 20.494], [12.634, 25.425, 20.494], [10.038, 24.482, 20.494], [9.869, 15.678, 22.861], [14.491, 14.734, 22.861], [11.895, 13.791, 22.861], [10.439, 18.508, 22.861], [15.06, 17.564, 22.861], [12.465, 16.621, 22.861], [11.009, 21.338, 22.861], [15.63, 20.394, 22.861], [13.035, 19.451, 22.861], [11.579, 24.167, 22.861], [16.2, 23.224, 22.861], [13.604, 22.281, 22.861], [12.148, 26.997, 22.861], [16.77, 26.054, 22.861], [14.174, 25.111, 22.861]]}, "structure_relaxed_by_DFT": {"cell_angstrom": [[7.217, 0.0, 0.0], [2.849, 14.149, 0.0], [0.0, 0.0, 28.361]], "elements": ["Ta", "Ta", "Ta", "Ta", "Ta", "Ta", "N", "N", "N", "N", "Ta", "Ta", "Ta", "Ta", "Ta", "Ta", "N", "N", "Ta", "Ta", "Ta", "Ta", "Ta", "Ta", "N", "N", "N", "N", "Ta", "Ta", "Ta", "Ta", "Ta", "Ta", "N", "N", "Ta", "Ta", "Ta", "Ta", "Ta", "Ta", "N", "N", "N", "N", "Ta", "Ta", "Ta", "Ta", "Ta", "Ta", "N", "N", "Ta", "Ta", "Ta", "Ta", "Ta", "Ta", "N", "N", "N", "N", "Ta", "Ta", "Ta", "Ta", "Ta", "Ta", "N", "N", "Au", "Au", "Au", "Au", "Au", "Au", "Au", "Au", "Au", "Au", "Au", "Au", "Au", "Au", "Au", "Au", "Au", "Au", "Au", "Au", "Au", "Au", "Au", "Au", "Au", "Au", "Au", "Au", "Au", "Au", "Au", "Au", "Au", "Au", "Au", "Au", "Au", "Au", "Au", "Au", "Au", "Au", "Au", "Au", "Au", "Au", "Au", "Au", "Au", "Au", "Au", "Au", "Au", "Au", "Au", "Au", "Au", "Au", "Au", "Au"], "positions_angstrom": [[1.958, 1.602, 5.676], [3.382, 8.676, 5.676], [7.266, 3.865, 5.649], [8.69, 10.94, 5.649], [5.224, 6.359, 5.649], [6.648, 13.434, 5.649], [7.007, 1.796, 5.5], [8.431, 8.871, 5.5], [3.145, 6.513, 5.501], [4.569, 13.588, 5.501], [2.906, 4.387, 5.88], [4.33, 11.462, 5.88], [4.875, 1.981, 5.88], [6.3, 9.056, 5.88], [8.278, 6.776, 5.95], [9.702, 13.851, 5.95], [6.759, 5.533, 6.813], [8.183, 12.608, 6.813], [5.252, 4.3, 7.81], [6.677, 11.374, 7.81], [7.16, 1.908, 7.843], [8.584, 8.983, 7.843], [3.284, 6.642, 7.844], [4.708, 13.716, 7.844], [3.113, 4.486, 7.971], [4.538, 11.561, 7.971], [5.013, 2.166, 7.97], [6.437, 9.24, 7.97], [4.836, 0.018, 8.198], [6.26, 7.093, 8.198], [0.973, 4.736, 8.197], [2.398, 11.811, 8.197], [2.894, 2.368, 8.208], [4.318, 9.442, 8.208], [1.424, 1.166, 9.18], [2.849, 8.241, 9.18], [8.59, 7.031, 10.179], [10.019, 14.115, 10.19], [3.328, 4.684, 10.162], [4.731, 11.743, 10.144], [5.245, 2.331, 10.153], [6.658, 9.402, 10.162], [5.052, 0.182, 10.38], [6.467, 7.251, 10.38], [1.186, 4.916, 10.39], [2.578, 11.987, 10.362], [0.994, 2.77, 10.497], [2.373, 9.838, 10.472], [2.908, 0.428, 10.495], [4.315, 7.462, 10.48], [6.268, 5.114, 10.579], [7.653, 12.203, 10.574], [4.79, 3.898, 11.572], [6.157, 10.976, 11.592], [3.267, 2.656, 12.424], [4.627, 9.709, 12.402], [5.19, 0.351, 12.551], [6.568, 7.446, 12.542], [1.384, 5.013, 12.575], [2.798, 12.078, 12.502], [1.206, 2.877, 12.611], [2.538, 9.945, 12.574], [3.061, 0.572, 12.622], [4.437, 7.62, 12.572], [4.257, 5.547, 12.825], [5.6, 12.677, 12.759], [6.36, 3.03, 12.783], [7.708, 10.161, 12.798], [0.932, 0.761, 12.925], [2.344, 7.839, 12.884], [8.086, 6.688, 13.552], [9.507, 13.651, 13.558], [9.77, 15.82, 15.425], [14.479, 14.831, 15.443], [11.962, 13.853, 15.452], [10.249, 18.528, 15.232], [14.824, 17.644, 14.876], [12.356, 16.649, 15.363], [10.903, 21.442, 15.677], [15.523, 20.448, 15.282], [12.866, 19.499, 15.281], [11.634, 24.229, 15.46], [16.196, 23.289, 14.871], [13.595, 22.385, 15.445], [12.234, 27.085, 15.642], [16.966, 26.147, 14.998], [14.252, 25.281, 14.87], [11.398, 15.401, 17.91], [8.796, 14.475, 17.958], [13.425, 13.478, 17.904], [11.946, 18.241, 17.815], [9.351, 17.302, 17.869], [13.985, 16.376, 17.873], [12.552, 21.052, 17.951], [9.906, 20.087, 17.914], [14.543, 19.155, 17.767], [13.155, 23.9, 17.913], [10.503, 22.986, 17.954], [15.159, 22.015, 17.832], [13.714, 26.672, 17.954], [11.059, 25.762, 17.881], [15.705, 24.811, 17.363], [12.978, 15.046, 20.368], [10.383, 14.102, 20.368], [7.787, 13.159, 20.368], [13.548, 17.876, 20.368], [10.953, 16.932, 20.368], [8.357, 15.989, 20.368], [14.118, 20.706, 20.368], [11.522, 19.762, 20.368], [8.927, 18.819, 20.368], [14.688, 23.535, 20.368], [12.092, 22.592, 20.368], [9.497, 21.649, 20.368], [15.257, 26.365, 20.368], [12.662, 25.422, 20.368], [10.066, 24.479, 20.368], [9.898, 15.675, 22.735], [14.519, 14.731, 22.735], [11.923, 13.788, 22.735], [10.467, 18.504, 22.735], [15.088, 17.561, 22.735], [12.493, 16.618, 22.735], [11.037, 21.334, 22.735], [15.658, 20.391, 22.735], [13.063, 19.448, 22.735], [11.607, 24.164, 22.735], [16.228, 23.221, 22.735], [13.632, 22.278, 22.735], [12.177, 26.994, 22.735], [16.798, 26.051, 22.735], [14.202, 25.108, 22.735]]}, "run_times": ["search of a film's placings with PET-MAD (132 atoms): 118 s on 16 vCPUs (Intel Xeon).", "r²SCAN+rVV10 relaxation of a slab, 5 runs (60 to 132 atoms): 65 to 616 s each on 16 vCPUs (AMD EPYC, Intel Xeon)."]}